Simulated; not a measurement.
{"formula": "KCdMnCl5", "space_group": "C2/c", "property": "magnetic ordering temperature, exchange couplings and magnons", "method": {"name": "r²SCAN+U+rVV10 (U = 1.7 eV on Mn) fit to collinear orders' energies, with a classical Monte Carlo", "program": "The DFT code and UppASD 6.0.2", "known_error": "On oxides and fluorides with a U it was mostly too low, and came within a quarter of the measured ordering temperature for 7 of 9 in our first test but only 1 of 11 in a second, where it gave 0.1 to 2 times the measured one, and it was far too high for a ferromagnetic iodide."}, "notes": ["The couplings are from the energies of collinear orders, with the relaxed crystal held. 16 runs were made, in cells of up to 32 atoms. The k-meshes have 12 to 24 points.", "The magnons are from linear spin-wave theory without anisotropy.", "The Curie–Weiss temperature is much rougher than an ordering temperature, and can have the wrong sign where couplings compete.", "A coupling's neighbours are the number of such pairs that an atom of its first site has, on average.", "With the same couplings, quantum spins S would have mean-field and Curie–Weiss temperatures (S + 1)/S times as large as these classical ones.", "With a U the couplings and magnons may still be too strong. Classical spins order too low, which can hide that in the temperature.", "The remaining notes are on the crystal's structure and ground state.", "In our tests on five chlorides and bromides, the gap in r²SCAN with a U was up to 1.5 eV too narrow.", "r²SCAN+U+rVV10 can choose the wrong magnetic order, or give one to a crystal that really has none."], "caution": "Some of these results are doubtful; see the notes after them.", "values": {"neel_temperature_K": 2.5, "mean_field_temperature_K": 3.4, "curie_weiss_temperature_K": -3.4, "model_keeps_the_order": true, "magnon_bandwidth_meV": 0.35, "fastest_magnon_speed_km_per_s": 0.26, "slowest_magnon_speed_km_per_s": 0.12, "mean_spins_with_what_they_induce_μB": {"Mn": 5.0}, "chief_couplings": [{"pair": "Mn–Mn", "distance_Å": 5.28, "neighbours": 2, "spins": "opposed", "J_meV": -0.09}, {"pair": "Mn–Mn", "distance_Å": 7.29, "neighbours": 4, "spins": "opposed", "J_meV": -0.15}, {"pair": "Mn–Mn", "distance_Å": 7.54, "neighbours": 2, "spins": "opposed", "J_meV": -0.04}]}, "structure": {"cell": {"a": 8.599, "b": 11.783, "c": 9.247, "beta": 111.35}, "sites": [["K", "4e", 0, 0.3483, 0.25], ["Cd", "4a", 0, 0, 0], ["Mn", "4e", 0, 0.6834, 0.25], ["Cl", "4e", 0, 0.0853, 0.25], ["Cl", "8f", 0.1243, 0.2024, 0.6126], ["Cl", "8f", 0.1824, 0.4336, 0.9498]], "relaxed_in": "r²SCAN+U+rVV10 (U = 1.7 eV on Mn)", "starting_structure": "a calculated one from the Alexandria database"}, "ground_state": {"method": "r²SCAN+U+rVV10", "program": "dft", "energy_above_hull_meV_per_atom": 51, "magnetic_order": "antiferromagnetic"}, "notes_on_the_results": {"notes": ["They are fitted to E = −Σ J e·e over pairs of unit vectors, so a positive J favours parallel spins. There are 7 couplings, out to 9.2 Å, which take in those of longer bonds. Of the couplings, 4 are too small to tell from none, and taken as none. The fit has no separate term for one bond within that reach, at 9.22 Å, so its coupling is either missing or taken in by others. The fit misses the energies by 0.03 meV per spin, where those energies span 0.89 meV per spin. So large a misfit could hide weak couplings that matter, so the results are rough.", "All of one atom's couplings add up to: Mn +0.87 meV. In such a sum each counts as positive where it favours this order. In the model, parallel spins lie 0.87 meV per spin above this order, with the structure held.", "In the model this order is stable against every small turn, so no spiral, canting or other order lies lower."]}, "run_times": {"this_property": ["r²SCAN+U+rVV10 single point, 16 runs (spin-polarised): from 7 s (16 atoms, 24 k-points) to 30 s (32 atoms, 18 k-points) on 16 vCPUs, summing to 5.2 min.", "UppASD, classical Heisenberg Monte Carlo temperature scan with the model's ground state and spin waves (4 spins and 16 couplings per cell, supercells of some thousands of spins): 16 s on 16 vCPUs (AMD EPYC).", "Together these used 88 vCPU-minutes."]}}